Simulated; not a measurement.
{"formula": "VNiSb", "space_group": "P4/nmm", "property": "magnetic ordering temperature, exchange couplings and magnons", "method": {"name": "r²SCAN linear response, with a classical Monte Carlo", "program": "The DFT code and UppASD 6.0.2"}, "notes": ["The spins are turned slightly, with all the electrons free to relax, and the energy is mapped on E = −Σ J e·e over pairs of unit vectors, so a positive J favours parallel spins.", "The Curie–Weiss temperature is much rougher than an ordering temperature, and can have the wrong sign where couplings compete.", "A coupling's neighbours are the number of such pairs that an atom of its first site has, on average.", "The values leave out spin–orbit coupling.", "The remaining notes are on the crystal's structure and ground state.", "r²SCAN can give a metal moments that are too large, or that the real one lacks, and can choose the wrong order."], "caution": "Some of these results are doubtful; see the notes after them.", "structure": {"origin_choice": 2, "cell": {"a": 3.774, "c": 6.558}, "sites": [["V", "2a", 0.75, 0.25, 0], ["Ni", "2c", 0.25, 0.25, 0.2831], ["Sb", "2c", 0.25, 0.25, 0.6797]], "relaxed_in": "r²SCAN", "starting_structure": "a calculated one from the Alexandria database"}, "values": {"neel_temperature_K": 821, "mean_field_temperature_K": 1290, "curie_weiss_temperature_K": -1210, "model_keeps_the_order": true, "magnon_bandwidth_meV": 447, "fastest_magnon_speed_km_per_s": 130, "slowest_magnon_speed_km_per_s": 69, "mean_spins_with_what_they_induce_μB": {"V": 1.72}, "chief_couplings": [{"pair": "V–V", "distance_Å": 2.67, "neighbours": 4, "spins": "opposed", "J_meV": -75.7}, {"pair": "V–V", "distance_Å": 3.77, "neighbours": 4, "spins": "parallel", "J_meV": -12.7}, {"pair": "V–V", "distance_Å": 5.34, "neighbours": 4, "spins": "parallel", "J_meV": 14.0}, {"pair": "V–V", "distance_Å": 5.97, "neighbours": 8, "spins": "opposed", "J_meV": -2.7}, {"pair": "V–V", "distance_Å": 7.57, "neighbours": 8, "spins": "opposed", "J_meV": -1.4}]}, "ground_state": {"method": "r²SCAN", "program": "dft", "energy_above_hull_meV_per_atom": 6, "magnetic_order": "antiferromagnetic"}, "notes_on_the_results": {"notes": ["The state that began with all its spins parallel has moments of quite other sizes, and lies 131 meV per spin above this order in r²SCAN, which is far less than in the model. So its spins don't follow the model, and none of these values can be relied on.", "In this calculation it is a metal.", "All of one atom's couplings add up to: V +333 meV. In such a sum each counts as positive where it favours this order. The model fades them out between 12 and 24 Å, and each sum is of the faded ones, though the chief couplings are given whole. In the model, parallel spins lie 323 meV per spin above this order, with the structure held.", "In the model this order is stable against every small turn, so no spiral, canting or other order lies lower.", "The magnons are from linear spin-wave theory without anisotropy. The higher magnons would be broadened by the electrons' spin flips.", "The response is on a k-mesh of 486 points, with a smearing of 0.1 eV.", "A metal's distant couplings converge slowly. In our test on 142 metals of up to 16 atoms, by the force theorem, a k-mesh 1.5 times as fine, with the couplings faded out by 36 Å, changed the mean-field temperature by a median 1%. It changed those stiffnesses and magnon speeds that we would give as values by a median 3%, and one in ten by over 14%, and it reversed the order's stability against small turns in 9 of the metals."]}, "run_times": {"this_property": ["r²SCAN single point (12 atoms, 72 k-points, spin-polarised, light settings): 11 s on 4 vCPUs (AMD EPYC).", "r²SCAN single point with exchange couplings (12 atoms, 486 k-points, spin-polarised): 15 min on 8 vCPUs (Intel Xeon).", "UppASD, classical Heisenberg Monte Carlo temperature scan with the model's ground state and spin waves (4 spins and 2,524 couplings per cell, supercells of some thousands of spins): 8.8 min on 4 vCPUs (Intel Xeon).", "Together these used 2.6 vCPU-hours."]}}